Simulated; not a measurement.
{"formula": "ScMgAu4Al2", "space_group": "R-3m", "property": "Mössbauer parameters", "of": {"nucleus": "197Au"}, "method": {"name": "r²SCAN", "program": "dft", "known_error": "Those of linear gold(I) were 11 to 38% too small, and those of square-planar gold(III) up to 1.9 mm/s off, most of all where the measured one is near zero."}, "notes": ["Spin–orbit coupling is left out, which can move the gradients at and beside Au. In our tests it moved some heavy elements' by next to nothing, and Bi's in Bi₂Se₃ by over half.", "The line was fitted to shifts from −1.47 to +2.45 mm/s, so one outside that range may be further off."], "values": {"sites": {"Au1": {"isomer_shift_mm_per_s": null, "quadrupole_splitting_mm_per_s": -0.31, "Vzz_1e21_V_per_m2": -2.89, "asymmetry": 0, "Vzz_axis": "along c (along its bonds to Al and Sc)"}, "Au2": {"isomer_shift_mm_per_s": null, "quadrupole_splitting_mm_per_s": 1.05, "Vzz_1e21_V_per_m2": 9.93, "asymmetry": 0, "Vzz_axis": "along c (along its bonds to Al and Mg)"}}}, "structure": {"cell": {"a": 4.548, "c": 22.97}, "sites": [["Sc", "3a", 0, 0, 0], ["Mg", "3b", 0, 0, 0.5], ["Au", "6c", 0, 0, 0.1258], ["Au", "6c", 0, 0, 0.3809], ["Al", "6c", 0, 0, 0.2507]], "relaxed_in": "r²SCAN", "starting_structure": "a calculated one from the Alexandria database"}, "ground_state": {"method": "r²SCAN", "program": "dft", "energy_above_hull_meV_per_atom": 64, "magnetic_order": "none"}, "notes_on_the_results": {"notes": ["The parameters are for atoms at rest. Velocities are for the γ ray of 77.3 keV. The splitting has the sign of eQVzz, for the ground level's tabulated quadrupole moment Q of +547 mb (Stone, IAEA, INDC(NDS)-0833, 2021). A site's number counts its element's sites in the structure's order.", "At Au1 the isomer shift comes out as +3.38 mm/s.", "At Au2 the isomer shift comes out as +4.79 mm/s.", "By Löwdin's projections in the DFT code, Au1's d orbitals hold 9.70 electrons, and dxy + dx²−y² − (dxz + dyz)/2 − dz² is +0.02, with z along the axis of Vzz; Au2's d orbitals hold 9.63 electrons, and dxy + dx²−y² − (dxz + dyz)/2 − dz² is −0.04, with z along the axis of Vzz. These counts move charge from anions to cations, so they compare only between sites with like neighbours, and to about 0.03 electron. A positive imbalance makes Vzz more positive, but uneven p orbitals, which aren't counted, often outweigh it.", "The isomer shift is against a source in Pt, from the density at the nucleus by a straight line that is fitted to the measured shifts of 12 sites. It misses those by nearly a fifth of their range, so the shift isn't given as a value."]}, "run_times": {"this_property": ["r²SCAN single point with electric field gradients (8 atoms, 2,916 k-points): 1.8 min on 4 vCPUs (Intel Xeon).", "r²SCAN single point with electric field gradients on a coarser k-mesh as a check (8 atoms, 1,372 k-points): 56 s on 4 vCPUs (Intel Xeon).", "r²SCAN single point (8 atoms, 864 k-points): 25 s on 4 vCPUs (AMD EPYC).", "Together these used 13 vCPU-minutes."]}}